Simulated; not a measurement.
{"formula": "LiMnO(PO4)", "space_group": "P-1", "property": "magnetic ground state among collinear orders", "method": {"name": "r²SCAN+U (U = 1.7 eV on Mn)", "program": "dft", "known_error": "On oxides and halides with a U in our tests, it told rightly whether a magnet has a net moment or is an antiferromagnet in 158 of 184, missed measured ordered moments by 0.3 μB on average, and gave an order to 10 of 11 that really have none. Its competing phases and elements may have used one too. Put on one zero, their energies agreed within 0.13 meV per atom in nine of ten, but about one magnetic run in fifty ended in another state."}, "notes": ["The moments are spins alone, and a site's is that within a sphere whose radius is about 0.4 of its atom's shortest bond.", "A label such as Mn1 counts that element's sites, in the structure's order.", "In our tests on oxides, the gap in r²SCAN with a U missed measured ones by 0.5 eV on average, and was about as often too wide as too narrow."], "caution": "Some of these results are doubtful; see the notes after them.", "values": {"magnetic_order": "antiferromagnetic", "kind_of_order_is_decided_in_this_method": true, "net_moment_μB_per_formula_unit": 0.0, "site_moments_μB": {"Mn1": [2.41, -2.41], "Mn2": [2.43, -2.43]}, "list_of_orders": [{"order": "the ground state's order (spins opposed in all of the Mn1–Mn2 pairs at 3.42 Å, none of the Mn1–Mn1 pairs at 5.09 Å and all at 5.20 Å)", "energy_meV_per_magnetic_atom": -21}, {"order": "spins opposed in all of the Mn1–Mn2 pairs at 3.42 Å, all of the Mn1–Mn1 pairs at 5.09 Å and all at 5.20 Å", "energy_meV_per_magnetic_atom": -18.6}, {"order": "spins opposed in all of the Mn1–Mn2 pairs at 3.42 Å, all of the Mn1–Mn1 pairs at 5.09 Å and none at 5.20 Å", "energy_meV_per_magnetic_atom": -18.6}, {"order": "parallel spins", "energy_meV_per_magnetic_atom": 0}]}, "structure": {"cell": {"a": 5.089, "b": 5.196, "c": 6.82, "alpha": 106.54, "beta": 106.98, "gamma": 99.7}, "sites": [["Li", "2i", 0.2751, 0.6523, 0.2514], ["Mn", "1a", 0, 0, 0], ["Mn", "1b", 0, 0, 0.5], ["P", "2i", 0.3217, 0.649, 0.757], ["O", "2i", 0.1016, 0.9466, 0.2601], ["O", "2i", 0.1054, 0.666, 0.8764], ["O", "2i", 0.2583, 0.7874, 0.5831], ["O", "2i", 0.3094, 0.3412, 0.648], ["O", "2i", 0.3739, 0.2281, 0.0744]], "relaxed_in": "r²SCAN+U (U = 1.7 eV on Mn)", "starting_structure": "a calculated one from the Materials Project"}, "ground_state": {"method": "r²SCAN+U", "program": "dft", "energy_above_hull_meV_per_atom": 18}, "notes_on_the_results": {"notes": ["By their coarse meshes of k-points, the list's energies can be several meV off.", "Spins are opposed in all of the Mn1–Mn2 pairs at 3.41 Å. The spins form alternating (0 1 −2) layers, 3.1 Å apart.", "This is the lowest state found from 13 collinear starts. The list's distances and energies, per Mn, are from rougher runs with fewer k-points, on the structure relaxed from parallel spins. With the two compared states relaxed and with the full k-points, this state lies 25 meV per Mn below parallel spins. The list leaves out further states, from −16.7 up."]}}